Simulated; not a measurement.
{"formula": "GdPdBi", "space_group": "F-43m", "property": "relaxed structure and ground state", "method": {"name": "r²SCAN+D4", "program": "dft", "in_general": "The crystal is relaxed with density functional theory in a plane-wave PAW code, using r²SCAN+D4, with spin. That is r²SCAN, a meta-GGA functional, with the D4 correction for dispersion forces. DFT starts from a learned potential's guess (PET-MAD or PET-OMat) where that lies near the starting structure, and from the starting structure too where the guess goes far. A few collinear magnetic orders are tried wherever a moment survives, and the relaxation keeps the starting symmetry unless such an order lowers it. All this is at 0 K, for perfectly ordered crystals, without zero-point energy, spin–orbit coupling or a Hubbard U. D4 adds an attraction between pairs of atoms, whose strength goes by their elements, their numbers of neighbours and their estimated charges, and a term for triples. For many elements the pairs' strength can change abruptly with the number of neighbours, which put steps of up to 40 meV per atom in the energies of their measured crystals as we scaled the cells. Such steps turned up with Be, Na, Mg, K, Ca, Cr, Mn, Fe, Co, Ni, Rb, Sr, Tc, Ru, Pd, In, Sn, Cs, Ba, Eu, Re, Os, Tl and Pb, though seldom with some of them. Smaller ones, of up to about 7 meV per atom, also turned up with some of the other elements, most often Mo and W.", "caveats": ["Spin–orbit coupling, which is left out, may narrow or close this gap. In our tests on 266 insulators with bismuth, pooled over methods from PBE and r²SCAN to hybrids and G₀W₀, it took 0.45 eV off the gap in the median, and up to 1.7."]}, "notes": ["The dispersion term of r²SCAN+D4 can change abruptly with an atom's number of neighbours. As we scaled measured crystals' cells, this put steps of up to 23 meV per atom in the energies of some with Pd. We didn't check this crystal or its elements' references for such a step. One could make its cell and energy wrong."], "values": {"volume_Å3_per_atom": 25.14, "density_g_per_cm3": 10.41, "formation_energy_eV_per_atom": -1.023, "band_gap_eV": 0.26, "least_direct_gap_eV": 0.29, "magnetic_order": "antiferromagnetic", "net_spin_moment_μB_per_formula_unit": 0.0, "largest_atomic_spin_moment_μB": 7.07}, "structure": {"cell": {"a": 6.707}, "sites": [["Gd", "4a", 0, 0, 0], ["Pd", "4c", 0.25, 0.25, 0.25], ["Bi", "4b", 0.5, 0.5, 0.5]], "relaxed_in": "r²SCAN+D4", "starting_structure": "a calculated one from the Materials Project", "before_relaxation": {"space_group": "F-43m", "cell": {"a": 6.736}, "sites": [["Gd", "4a", 0, 0, 0], ["Pd", "4c", 0.25, 0.25, 0.25], ["Bi", "4b", 0.5, 0.5, 0.5]]}}, "notes_on_the_results": {"notes": ["Relaxed GdPdBi: space group F-43m, 3 atoms in the primitive cell, 25.14 Å³ per atom, 10.41 g/cm³", "Neighbours: Gd has 4 Pd at 2.90 Å and 6 Bi at 3.35 Å. Pd has 4 Bi at 2.90 Å and 4 Gd at 2.90 Å. Bi has 4 Pd at 2.90 Å and 6 Gd at 3.35 Å.", "Formation energy: −1.023 eV per atom, from ferromagnetic hcp Gd (space group P6_3/mmc), fcc Pd (space group Fm-3m, ferromagnetic in r²SCAN+D4, unlike the real metal; the moments lower it by about 10 meV per atom) and rhombohedral Bi (space group R-3m).", "Magnetism: antiferromagnetic, with no net moment. Spins are opposed in half of the Gd–Gd pairs at 4.74 Å and in all at 6.71 Å. The spins form alternating (111) layers, 3.9 Å apart. The moments within atomic spheres, whose radii are about 0.4 of each atom's shortest bond and so grow with it, are Gd ±7.07 μB.", "This is the lowest state found from four collinear starts. On the structure relaxed from parallel spins, rougher runs with fewer k-points give the states these energies in meV per Gd, by the share of Gd–Gd pairs that are opposed: this order (half at 4.74 Å and all at 6.71 Å), −8.5; 2/3 at 4.74 Å and 1/3 at 6.71 Å, −4.7; 2/3 at 4.74 Å and none at 6.71 Å, −3.5; parallel, 0. With the full k-points, and relaxed only where that promised a gain, this state lies 8.7 meV per Gd below parallel spins. This order promised next to none, so its structure is the one to which the parallel start relaxed.", "Band gap (r²SCAN+D4): 0.26 eV, indirect. The least direct gap is 0.29 eV. That is in the zone of the magnetic cell, which is twice as large as the crystal's primitive cell and folds its bands. Spin–orbit coupling, which is left out, may narrow or close this gap. In our tests on 266 insulators with bismuth, pooled over methods from PBE and r²SCAN to hybrids and G₀W₀, it took 0.45 eV off the gap in the median, and up to 1.7."]}, "run_times": {"this_calculation": ["r²SCAN+D4 single point, 6 runs (spin-polarised): from 4 s (3 atoms, 5×5×5 k-mesh) to 21 s (12 atoms, 128 k-points, light settings) on 4 vCPUs (AMD EPYC), summing to 61 s.", "r²SCAN+D4 single point (6 atoms, 1,372 k-points, spin-polarised): 19 s on 16 vCPUs (AMD EPYC).", "r²SCAN+D4 relaxation (3 atoms, 8×8×8 k-mesh, spin-polarised, 4 steps): 7 s on 4 vCPUs (AMD EPYC).", "r²SCAN+D4 relaxation (3 atoms, 14×14×14 k-mesh, spin-polarised, 3 steps): 19 s on 16 vCPUs (Intel Xeon).", "r²SCAN+D4 single point with band energies, 3 runs (6 atoms, 1,372 k-points, spin-polarised): from 18 s (bands at 14 k-points) to 25 s (bands at 99 k-points) on 16 vCPUs (Intel Xeon), summing to 65 s.", "Together these used 32 vCPU-minutes."]}}